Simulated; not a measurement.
{"fragment": "AlClF2", "formula": "AlClF2", "face": "NiAl(100)", "about": "Part of a network of reactions for the thermal atomic layer deposition of NiAl on itself. The slab was cut from the crystal at rev-vdW-DF2's lattice (a = 2.881 Å), and is 8.6 Å thick, with its lowest 57% of atoms held and Al outermost. In rev-vdW-DF2 its surface energy is 26% above that of the lowest face that was tried, (110), at chemical potentials midway between those of the film's equilibria with its two neighbouring solids. In rev-vdW-DF2's tests of this slab with Cl, CO and an adatom, a finer k-mesh than the energies' moved an energy of adsorption by up to 0.02 eV (1.4%), a wider cell (where the site was the same) by 0.007 eV (0.4%), and more held layers by 0.03 eV (1.9%), where the percentages are of those energies' mean size.", "method": "Plane-wave PAW DFT. rev-vdW-DF2 made the structures and vibrations, from starts that learned potentials proposed, and r²SCAN+rVV10, optB88-vdW and RPBE are single points on those structures. optB88-vdW is close kin to rev-vdW-DF2, so their agreement shows little, and RPBE has no dispersion, so it binds large fragments too weakly. A star marks what is adsorbed. Each fragment is alone in its cell on a clean face, where a film that grows is crowded and rough. Energies are electronic, with no zero-point energy unless they say so. The slab is Al48Ni36, with its lowest 48 atoms held, in a cell of 1.00 nm² by 25 Å, with a dipole correction. Its k-mesh is 2×2 shifted for structures and 3×3 shifted for energies, which are extrapolated from a Gaussian smearing of 0.2 eV. Each energy had a search for lower electronic states. rev-vdW-DF2's also tested for a magnet, and the other methods have spin only where it found one. Free molecules and solids were relaxed in rev-vdW-DF2 too, in cells and meshes of their own, and each method has one cutoff for them and the slab. Atoms count as bonded within 1.22 times the sum of their covalent radii plus 0.1 Å, and hollows of different stacking aren't told apart. Wavenumbers are with the slab held still, so by the reduced mass the stretch of a bond to one of its atoms is too low, by up to about half where that atom is much the lighter.", "search": "The learned potential PET-MAD relaxed 112 starts, which were made by docking it at random sites. It then tried 64 changes to the lowest. Another learned potential relaxed 144 more starts. DFT relaxed 5 of the proposed structures.", "known_errors": ["Against 9 binding energies of H, O and small molecules on Ru, Rh and Ir, derived from measurements, the mean absolute error was 0.33 eV (29% of the mean size) in rev-vdW-DF2, 0.49 (43%) in r²SCAN+rVV10, 0.33 (29%) in optB88-vdW and 0.29 (25%) in RPBE. In rev-vdW-DF2, all of them were too strong. RPBE's error is mostly that of NH₃ and two alkanes, which it binds too weakly or not at all. In rev-vdW-DF2, 7 differences between them of over 0.2 eV (0.61 on average) were 25% off, and 100% had the right sign. So rev-vdW-DF2 missed our pass mark (0.2 eV and 25%, with differences under 50% off and 85% right in sign). Trends between faces are barely tested. No measured case had a halogen, a precursor or a large ligand, or was on Mo or a compound.", "In all 26 whole reactions that were checked against tabulated enthalpies (of metal halides, carbonyls and RuO₄), all four methods put the way from the gaseous precursor to the film too far uphill, by a mean 1.6 to 1.9 eV a molecule (47% to 57% of the mean size). Their spread doesn't show this error, and how it's shared among the steps is unknown.", "A random 75 early fragments were searched again, about three times as hard and from another seed. In rev-vdW-DF2 that found a state over 0.1 eV lower (3% of a mean formation energy) in 6 of them, by at most 0.8 eV. The larger ones among them had had about 50 to 65 starts on PET-MAD, where later ones have 112."], "first_starts_that_became_something_else_on_PET-MAD": {"AlF2* + Cl*": 16, "AlClF* + F*": 3}, "adsorption_energy_eV": {"reaction": "AlClF2(g) → AlClF2*", "rev-vdW-DF2": -2.73, "r²SCAN+rVV10": -3.09, "optB88-vdW": -2.8, "RPBE": -2.04, "range": "1.05 eV, 39% of their mean size (0.36 eV without RPBE)", "signs": "agree"}, "formation_energy_eV": {"reaction": "Al(solid) + HCl(g) + 2 HF(g) → AlClF2* + 1.5 H2(g)", "rev-vdW-DF2": -6.21, "r²SCAN+rVV10": -6.67, "optB88-vdW": -6.61, "RPBE": -5.35, "range": "1.32 eV, 21% of their mean size (0.46 eV without RPBE)", "signs": "agree"}, "desorption": {"about": "Whole, by detailed balance with an ideal gas, assuming that every collision sticks with no barrier, on 15 sites a nm². It may react sooner. The adsorbate's atoms vibrate harmonically on a rigid slab, with imaginary modes and those under 50 cm⁻¹ raised to that, which understates the entropy of what is loosely bound.", "°C": [200, 300, 400], "rev-vdW-DF2_zero_point_change_on_adsorbing_eV": 0.01, "free_energy_of_adsorption_at_10_Pa_eV": {"rev-vdW-DF2": [-1.42, -1.16, -0.9], "r²SCAN+rVV10": [-1.78, -1.52, -1.26], "optB88-vdW": [-1.49, -1.23, -0.97], "RPBE": [-0.73, -0.47, -0.21]}, "log10_rate_constant_per_s": {"rev-vdW-DF2": [-11.2, -6.3, -2.9], "r²SCAN+rVV10": [-15.1, -9.5, -5.6], "optB88-vdW": [-12.0, -7.0, -3.5], "RPBE": [-3.9, -0.3, 2.2], "range": [11.2, 9.2, 7.8], "range_without_RPBE": [3.9, 3.2, 2.7]}}, "in_rev-vdW-DF2": {"bonded": "Al to 4 Al; F to 1 Al (×2)", "bonds_to_the_slab_Å": {"Al1–Al(s)": [2.79, 2.79, 3.07, 3.07], "F3–Al(s)": [1.84], "F4–Al(s)": [1.84]}, "own_bonds_Å": {"Al1–Cl2": 2.11, "Al1–F3": 1.87, "Al1–F4": 1.87}, "bader_charge_e": -1.23, "bader_charges_e": {"Al1": 1.49, "Cl2": -0.8, "F3": -0.96, "F4": -0.96}, "work_function_eV": {"clean": 4.22, "with_it": 4.95}, "largest_move_of_a_slab_atom_Å": 0.12, "wavenumbers_cm-1": "52 59 96 132 138 167 259 371 397 407 411 535", "poses_and_their_eV_above_it_on_the_structures_mesh": [["Al to 4 Al; F to 1 Al (×2)", 0.0], ["Al to 3 Al; F to 1 Al (×2)", 0.03], ["Al to 2 Al; Cl to 1 Al; F to 1 Al", 0.1]], "structure_Å": "Al1 0.00 0.00 2.09; Cl2 -0.22 -0.34 4.16; F3 -0.30 1.83 1.80; F4 1.80 0.43 1.80; Al(s) -1.85 -0.29 0.02; Al(s) -0.30 2.23 0.00; Al(s) 2.17 0.58 0.00; Al(s) 0.44 -1.82 0.02"}, "run_times": ["a search for a fragment's poses with the learned potential PET-MAD (88 atoms): 625 s on 16 vCPUs (Intel Xeon).", "relaxations with a learned potential, and not DFT (88 atoms): 10 s on one shared H100.", "rev-vdW-DF2 relaxation of a slab, 6 runs (84 to 88 atoms): 53 to 263 s each on 16 vCPUs (AMD EPYC, Intel Xeon).", "rev-vdW-DF2 single point on a slab, with a search for lower electronic states, 4 runs (84 to 88 atoms): 25 to 516 s each on 16 vCPUs (AMD EPYC, Intel Xeon).", "r²SCAN+rVV10 single point on a slab, with a search for lower electronic states, 2 runs (84 to 88 atoms): 214 to 274 s each on 16 vCPUs (Intel Xeon).", "optB88-vdW single point on a slab, with a search for lower electronic states, 2 runs (84 to 88 atoms): 37 to 53 s each on 16 vCPUs (AMD EPYC).", "RPBE single point on a slab, with a search for lower electronic states, 2 runs (84 to 88 atoms): 43 to 58 s each on 16 vCPUs (Intel Xeon).", "rev-vdW-DF2 force constants of an adsorbate by finite differences in the DFT code (88 atoms): 221 s on 16 vCPUs (AMD EPYC)."]}